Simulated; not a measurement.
{"title": "A matched pair for the selective deposition of HfO₂: Hf(NMe₂)₄, with HexSH as the inhibitor, on Ru(0001) and on HfO₂", "precursor": "Hf(NMe₂)₄ [tetrakis(dimethylamido)hafnium]", "inhibitor": "HexSH [hexanethiol]", "co-reactant": "H₂O [water]", "series": ["Selective deposition: Hf(NMe₂)₄ [tetrakis(dimethylamido)hafnium], after each inhibitor, on two surfaces. The first is bare Ru(0001), and the second is amorphous HfO₂ with 6.7 OH per nm²"], "method": "Plane-wave PAW DFT, on periodic slabs. Learned potentials quenched any glass and proposed the poses and paths, and r²SCAN+rVV10 refined the lowest, so it gives the structures, bond lengths and charges. The other functionals' energies are single points on those structures, with hybrids only where the slab has a gap. A lower pose or path may exist, and only a few sorts of first reaction were searched. On a layer those were up to three sorts at what is left of the surface, and one attack on the inhibitor.", "known_errors": "Such calculations failed our test of whether they predict a measured selectivity. A kinetic rule, which we fixed beforehand, turned their energies into a call of growth on one surface, on the other, or with no selectivity. It was right for 22 of 50 published cases (44%), where always saying “no selectivity” is right for 25. Of the 25 selective cases it got 6 and had 3 backwards, and it called 9 of the other 25 selective. Where all the functionals agreed it was right for 19 of 38. On 24 further cases it got 11, as does that same guess. This tests the slabs, the energies and that rule together, and says nothing of any one energy's accuracy. The simpler comparisons of rates that are given here weren't tested themselves, and neither they nor the methods' agreement should be read as a forecast of whether or where a film grows. Each surface is one small, ideal patch, which is taken to stay as it is. A rate is that of the most reactive site that was found, however scarce, so a face with few such sites can seem as reactive as one with many. Steps, grain boundaries, dirt, later reactions, the precursor's decomposition in the gas and the growth of nuclei are left out, so a ratio of first steps' rates isn't a film's selectivity. This method's transition states missed our check against measurements: r²SCAN+rVV10 put 18 of 19, mostly of small molecules on silicon and metals, lower against the gas than experiments do, and was off by 0.38 eV on average (76% of their mean size, or 3.7 decades in a rate at 250 °C), and rev-vdW-DF2 by 0.30 eV (59%). A second check judged r²SCAN+rVV10's mean errors by pass marks that we fixed beforehand. Its measurements are mostly of small molecules, and its desorptions mostly of weakly bound ones, near 200 K. The 55 free-energy barriers to desorption from metals were 22% off, mostly too high, which passes, but is no better than guessing one value for all (rev-vdW-DF2 was 30% off, mostly too low, and misses). Without Au and Ag r²SCAN+rVV10's error is 32%, which would miss. The 31 on bare oxides and graphite were 18% off, which passes (rev-vdW-DF2 was 29% off, and misses). The 20 prefactors of desorption were 1.5 decades off, mostly too high, which only just passes, but is no better than guessing one value for all. The 16 free-energy barriers to a first reaction on metals were 26% off, mostly too low, which misses (rev-vdW-DF2 was 26% off, mostly too low, and misses). The 14 free-energy barriers to a layer's decomposition on metals were 51% off, mostly too high, which misses, and is no better than guessing one value for all (rev-vdW-DF2 was 50% off, and misses). The worst was four times too high, in a perfect layer that left its fragments no free site, and 3 more layers gave no value. The 10 chances that a precursor reacts at a collision were 4.2 decades off, too high in 8, which misses, and is no better than guessing one value for all (rev-vdW-DF2 was 4.0 decades off, too high in 8, and misses). About half of those references are our estimates from the dose that saturates a face, whereas the calculation is for its best site. The 12 chances that H₂ or CH₄ reacts at a collision with a metal were 1.6 decades off, too high in 12, which passes (rev-vdW-DF2 was 1.0 decades off, too high in 10, and passes). The 43 full layers' densities were 27% off, which misses. On metals the outcome was right for 42 of 43 molecules that react on heating, and 18 of 27 that leave whole, which misses. Another 5 of its slowest cases hadn't ended. No rate was checked for a precursor of Mo, Ru or Hf, on a native oxide, or for any precursor on a layer.", "definitions": "Energies are electronic ones, in eV, with no zero-point term. A binding energy, a top and a reaction energy count from the surface and the molecule apart, and are negative where they lie lower. A reaction's top is its highest saddle, or what stands in for one, and its products may lie higher still. Its barrier is that top above the whole molecule's bound state, as it's given. No barrier was searched between that state and the gas or a path's start, so the desorption barrier is taken as the binding's size. A reaction's values are those of the site where its path was followed, and its product may lie lower at another. A table of the fastest reaction's rates takes each method's own fastest at each temperature. But on a layer each reaction's way in from the gas was followed too, and gives the top where it's the harder step. A layer's loss counts from the intact layer, with any co-reactant apart. It's that of one of the better-held molecules, so a weaker one may go sooner, and the last ones later. A method that has no value for it is given r²SCAN+rVV10's in the fates. Those and the uptakes are a freshly dosed layer's, before any co-reactant. A star marks what is bound to the surface, and ·H a molecule or ligand that has taken up a hydrogen.", "rates": {"about": "Rates are by transition-state theory, from each named method's energies on r²SCAN+rVV10's structures, with a value for each temperature. The spread is the range of the methods' logarithms. rev-vdW-DF2 and optB88-vdW are close kin, so their agreement shows little. Gases are ideal, with their translation, rigid rotation, symmetry number and spin. Calculated vibrations are r²SCAN+rVV10's harmonic ones, of the whole molecule and of the surface's light atoms that it engages. A small imaginary one counts as real, and any under 50 cm⁻¹ is raised to that. Estimated vibrations come from a rule of ours, which turns a gas's rigid motions into soft vibrations and is fitted to calculated ones, so their prefactors are only typical ones. On 919 calculated states, most of them outside that fit, it misses the free energy's thermal part by 12% on average (about 13-fold in a rate at 280 °C), and by far more with bulky ligands, so it's shifted to match a like calculated state where there is one. For a bulky precursor that is bonded or reacting on an insulator's layer, that shift instead comes from fits of ours to how tightly its structure is held, made on about 4,000 calculated states. With each face left out in turn, they miss those states' thermal part by 5% on average (about threefold in a rate at 250 °C). They're less sure in the most crowded states, and at a top that is no saddle. On a conductor's layer the same fits are used, and are less sure, since they were made on insulators. They're corrected there by half of their mean miss on the clean face, for that precursor or else for others. Every site is taken to cover 0.2 nm², to match the calculated one, to ignore its neighbours and to trap each molecule that strikes it while it's empty. Desorption follows from that by detailed balance. “At once” marks a constant over kT/h, about 10¹³ s⁻¹, where this theory fails and no spread is given. A reaction's rate is how fast an unreacted site is converted for good, if that were its only reaction. A product can fall back until its by-product leaves, or until a further step uses it up, which is assumed to take a second. Only the time that a site spends unreacted is counted, so a rate can exceed that step's. A reaction with no barrier, whose product lies below the bound molecule, is taken straight from the gas, with no wait as that molecule, so its rate is an upper limit. A layer's group that leaves as a molecule counts as lost only once it's in the gas. An H atom that splits off an arriving molecule on a metal is assumed not to return. The rate includes the wait for a molecule, so it can't exceed the collisions, and methods that all reach that limit may still differ on the barrier. Tunnelling, other conformers and a weakly bound molecule's free gliding are left out, so the spread isn't the whole error. These are single steps on an ideal face, and not rates of growth.", "celsius": [150, 250, 350], "pressures_Pa": {"precursor": 10, "inhibitor": 100, "co-reactant": 100}}, "surfaces": {"Ru(0001)": {"is": "bare Ru(0001)", "work_function_eV": {"r²SCAN+rVV10": 5.15}}, "HfO₂": {"is": "amorphous HfO₂ with 6.7 OH per nm²", "note": "This is one patch of 1.2 nm² of one glass, whose sites differ from each other and from other patches'.", "slab's_band_edges_from_the_vacuum_eV": {"r²SCAN+rVV10": {"highest_filled": -5.69, "lowest_empty": -1.4}, "HSE06-D3(BJ)": {"highest_filled": -6.39, "lowest_empty": -1.07}}}}, "precursor_on_the_clean_surfaces": {"Ru(0001)": {"doubts": ["Some of these results are doubtful; see the notes after them."], "whole_molecule": {"held_by": "3 bonds between its Hf and the face's Ru and 3 bonds between its N and the face's Ru", "shortest_distances_Å": {"its Hf to the face's Ru": 2.85, "its N to the face's Ru": 2.22}, "its_most_stretched_bond": "Hf–N, by 5%", "bader_charge_of_the_bound_molecule_e": 0.01, "binding_energy_eV": {"r²SCAN+rVV10": -4.0, "rev-vdW-DF2": -3.24, "optB88-vdW": -3.21, "spread": "0.79 eV (20%)"}, "vibrations": "calculated", "desorption": {"log10_rate_constant_per_second": {"r²SCAN+rVV10": [-23.9, -14.8, -8.6], "rev-vdW-DF2": [-14.8, -7.4, -2.5], "optB88-vdW": [-14.5, -7.2, -2.3], "spread": [9.4, 7.6, 6.3]}}}, "fastest_reaction_by_r²SCAN+rVV10_at_250_C": {"equation": "Hf(NMe₂)₄ → C₈H₂₃HfN₄* + H*, by C–H scission", "doubts": ["Some of these results are doubtful; see the notes after them."], "sort": "scission of one of its C–H bonds", "lengths_at_its_top_Å": {"C–H, parting": 1.52}, "bader_charge_of_the_gas's_atoms_at_its_end_e": -0.48, "reaction_energy_eV": {"r²SCAN+rVV10": -4.51, "rev-vdW-DF2": -3.7, "optB88-vdW": -3.55, "spread": "0.96 eV (21%)"}, "vibrations": "calculated", "notes_on_the_results": {"doubts": ["On its path the molecule comes near its periodic image, so the values include that contact."]}}, "other_reactions": [{"equation": "Hf(NMe₂)₄ → Hf(NMe₂)₃* + NMe₂*", "doubts": ["Some of these results are doubtful; see the notes after them."], "r²SCAN+rVV10": {"reaction_energy_eV": -3.94}, "notes_on_the_results": {"doubts": ["At 250 °C its product mostly falls back.", "On its path the molecule comes near its periodic image, so the values include that contact."]}}], "notes_on_the_results": {"doubts": ["The bound molecule comes within 2.8 Å of its periodic image, so its energy includes that contact."]}}, "HfO₂": {"cell": "1.19 nm², 105 atoms before the gas, 1×1 k-points and 540 eV", "doubts": ["Some of these results are doubtful; see the notes after them."], "whole_molecule": {"held_by": "1 bond between its Hf and the face's O, 1 bond between its N and the face's Hf and 1 hydrogen bond between its N and the face's H", "shortest_distances_Å": {"its Hf to the face's O": 2.13, "its N to the face's Hf": 2.33, "its N to the face's H": 1.88}, "its_most_stretched_bond": "Hf–N, by 11%", "bader_charge_of_the_bound_molecule_e": 0.07, "binding_energy_eV": {"r²SCAN+rVV10": -2.19, "rev-vdW-DF2": -1.83, "optB88-vdW": -2.14, "HSE06-D3(BJ)": -2.18, "ωB97M-V": -2.24, "spread": "0.41 eV (19%)"}, "vibrations": "calculated", "desorption": {"log10_rate_constant_per_second": {"r²SCAN+rVV10": [-2.5, 2.2, 5.5], "rev-vdW-DF2": [1.7, 5.7, 8.3], "optB88-vdW": [-1.9, 2.7, 5.9], "HSE06-D3(BJ)": [-2.4, 2.3, 5.5], "ωB97M-V": [-3.2, 1.7, 5.0], "spread": [4.9, 4.0, 3.3]}}}, "fastest_reaction_by_r²SCAN+rVV10_at_250_C": {"equation": "O–H* + Hf(NMe₂)₄ → O–Hf(NMe₂)₃* + HNMe₂", "doubts": ["Some of these results are doubtful; see the notes after them."], "sort": "exchange of its NMe₂ with the face's O–H", "lengths_at_its_top_Å": {"O–H, parting": 1.1, "H–N, forming": 1.5, "Hf–O, forming": 2.56}, "desorption_barrier_of_the_by_product_eV": {"r²SCAN+rVV10": 1.08, "rev-vdW-DF2": 0.94, "optB88-vdW": 1.08, "HSE06-D3(BJ)": 0.92, "ωB97M-V": 1.17, "spread": "0.25 eV (23%)"}, "vibrations": "calculated and estimated", "notes_on_the_results": {"doubts": ["Another proposed path, which might be lower, came to nothing in DFT."]}}, "other_reactions": [{"equation": "Hf(NMe₂)₄ → HfC₈H₂₄N₄(H)*, with what it took from the face in brackets", "no_result": "DFT followed it, but its top, its product or its rate was unsound, so its values are left out. As calculated it wasn't clearly faster than those that are given, though it might be."}, {"equation": "Hf(NMe₂)₄ → Hf(NMe₂)₃* + NMe₂*", "no_result": "DFT followed it, but its top, its product or its rate was unsound, so its values are left out. As calculated it wasn't clearly faster than those that are given, though it might be."}], "notes_on_the_results": {"doubts": ["The face has rearranged under the bound molecule, in that 1 of its Hf–O bonds parted. The binding includes that, and no barrier to it was searched for."]}}}, "inhibitor_on_the_clean_surfaces": {"Ru(0001)": {"whole_molecule": {"held_by": "2 bonds between its S and the face's Ru", "shortest_distances_Å": {"its S to the face's Ru": 2.3}, "bader_charge_of_the_bound_molecule_e": -0.03, "binding_energy_eV": {"r²SCAN+rVV10": -2.33, "rev-vdW-DF2": -1.97, "optB88-vdW": -1.95, "spread": "0.38 eV (16%)"}, "vibrations": "calculated", "desorption": {"log10_prefactor_per_second_at_250_C": 18.7, "log10_rate_constant_per_second": {"r²SCAN+rVV10": [-8.6, -3.4, 0.1], "rev-vdW-DF2": [-4.4, 0.0, 3.0], "optB88-vdW": [-4.2, 0.2, 3.2], "spread": [4.4, 3.6, 3.1]}}}, "fastest_reaction_by_r²SCAN+rVV10_at_250_C": {"equation": "HexSH → C₆H₁₃S* + H*", "doubts": ["Some of these results are doubtful; see the notes after them."], "sort": "a reaction in which its S–H bond parts", "bader_charge_of_the_gas's_atoms_at_its_end_e": -0.56, "vibrations": "calculated", "notes_on_the_results": {"doubts": ["No barrier was found on the path to its product, so its rate is an upper limit."]}}, "other_reactions": [{"equation": "HexSH → C₆H₁₃S* + H*, by S–H scission", "doubts": ["Some of these results are doubtful; see the notes after them."], "notes_on_the_results": {"doubts": ["Another proposed path, which might be lower, came to nothing in DFT."]}}, {"equation": "HexSH → C₆H₁₃S* + H*, by C–H scission", "doubts": ["Some of these results are doubtful; see the notes after them."], "notes_on_the_results": {"doubts": ["Another proposed path, which might be lower, came to nothing in DFT.", "Its reaction energy is that of a lower form of the product, to which no way was calculated."]}}]}, "HfO₂": {"cell": "1.19 nm², 105 atoms before the gas, 1×1 k-points and 540 eV", "whole_molecule": {"held_by": "1 bond between its S and the face's Hf", "shortest_distances_Å": {"its S to the face's Hf": 2.94}, "bader_charge_of_the_bound_molecule_e": 0.02, "binding_energy_eV": {"r²SCAN+rVV10": -1.24, "rev-vdW-DF2": -1.08, "optB88-vdW": -1.37, "HSE06-D3(BJ)": -1.46, "ωB97M-V": -1.33, "spread": "0.38 eV (31%)"}, "vibrations": "calculated", "desorption": {"log10_prefactor_per_second_at_250_C": 18.2, "log10_rate_constant_per_second": {"r²SCAN+rVV10": [4.6, 7.2, 9.0], "rev-vdW-DF2": [6.6, 8.8, 10.3], "optB88-vdW": [3.1, 6.0], "HSE06-D3(BJ)": [2.1, 7.2], "ωB97M-V": [3.5, 6.3, 8.2]}}}, "fastest_reaction_by_r²SCAN+rVV10_at_250_C": {"equation": "OH* + HexSH → C₆H₁₃S* + H₂O", "doubts": ["Its top is the highest structure on the lowest way through all that DFT's search calculated, and may be no true saddle.", "Some of these results are doubtful; see the notes after them."], "sort": "condensation of its S–H with the face's O–H group", "lengths_at_its_top_Å": {"S–H, parting": 1.59, "H–O, forming": 1.28, "Hf–S, forming": 2.85}, "reaction_energy_with_the_by_product_in_the_gas_eV": {"r²SCAN+rVV10": -0.37, "rev-vdW-DF2": -0.24, "optB88-vdW": -0.43, "HSE06-D3(BJ)": -0.67, "ωB97M-V": -0.45, "spread": "0.43 eV (116%)"}, "desorption_barrier_of_the_by_product_eV": {"r²SCAN+rVV10": 0.87, "rev-vdW-DF2": 0.72, "optB88-vdW": 0.81, "HSE06-D3(BJ)": 0.75, "ωB97M-V": 0.89, "spread": "0.17 eV (20%)"}, "vibrations": "calculated", "log10_prefactor_per_second_at_250_C": 12.5, "notes_on_the_results": {"doubts": ["An approximate top stands in for its transition state, so its rate is rough."]}}, "other_reactions": [{"equation": "HexSH → C₆H₁₃S* + H*, by S–H scission", "notes_on_the_results": {"doubts": ["At 250 °C its product mostly falls back."]}}]}}, "inhibitor_layers": {"Ru(0001)": {"form": "a layer of C₆H₁₃S from HexSH, held by S–Ru bonds (HexSH → C₆H₁₃S* + ½ H₂)", "molecules_in_the_cell": 9, "molecules_per_nm2": 5.7, "height_Å": 10.6, "bonds_to_the_face": {"S–Ru": {"for_each_molecule": 2.9, "mean_Å": 2.37}}, "share_of_the_face_hidden_from_above": 0.99, "widest_opening_from_above_Å": 0.4, "widest_opening_with_one_missing_Å": 1.2, "energy_of_adding_the_first_eV": {"r²SCAN+rVV10": -3.2, "rev-vdW-DF2": -2.84, "optB88-vdW": -2.82, "spread": "0.38 eV (12%)"}, "loss_by_heat": {"equation": "C₆H₁₃S* → C₆H₁₃* + S*", "doubts": ["Some of these results are doubtful; see the notes after them."], "reaction_energy_eV": {"r²SCAN+rVV10": 0.09, "rev-vdW-DF2": 0.09, "optB88-vdW": 0.12, "spread": "0.03 eV"}, "vibrations": "calculated and estimated", "log10_rate_of_crossing_its_top_per_molecule_per_second": {"r²SCAN+rVV10": [4.2, 5.9, 7.1], "rev-vdW-DF2": [5.6, 7.0, 8.0], "optB88-vdW": [5.7, 7.2, 8.1], "spread": [1.5, 1.3, 1.0]}, "notes_on_the_results": {"doubts": ["By r²SCAN+rVV10 at 250 °C its product mostly falls back, so its rate of crossing is an upper limit on its decomposing by this path.", "In C₆H₁₃S* → C₆H₁₃* + S* nothing was followed to the gas. Its products were reached by no joined path, and may still lie far above their lowest places. So the molecule may decompose nearly as fast as it crosses that top.", "Its reaction energy is that of a lower form of the product, to which no way was calculated.", "The layer is crowded, in that its weakest molecule gains 0.8 eV less than a lone one in r²SCAN+rVV10. Any one molecule's loss can relieve that, so a fast loss may only thin the layer."]}}, "loss_by_H₂O": {"equation": "C₆H₁₃S* + H₂O → HexSH + OH*", "doubts": ["Some of these results are doubtful; see the notes after them."], "note": "In r²SCAN+rVV10 its top is crossed far faster than this, and the rate is set by the escape of what leaves.", "reaction_energy_with_the_by_product_adsorbed_eV": {"r²SCAN+rVV10": 0.82, "rev-vdW-DF2": 0.88, "optB88-vdW": 0.77, "spread": "0.11 eV (13%)"}, "reaction_energy_with_the_by_product_in_the_gas_eV": {"r²SCAN+rVV10": 2.58, "rev-vdW-DF2": 2.48, "optB88-vdW": 2.72, "spread": "0.24 eV (9%)"}, "the_same_with_the_product_settled_to_a_lower_form_which_the_rates_do_not_use_eV": {"r²SCAN+rVV10": 2.25, "rev-vdW-DF2": 2.21, "optB88-vdW": 2.42, "spread": "0.21 eV (9%)"}, "vibrations": "calculated", "notes_on_the_results": {"doubts": ["A stretch of its way has no located saddle, and a higher one may lie there.", "The layer is crowded, in that its weakest molecule gains 0.8 eV less than a lone one in r²SCAN+rVV10. Any one molecule's loss can relieve that, so a fast loss may only thin the layer."]}}}, "HfO₂": {"form": "a layer of C₆H₁₃S from HexSH, held by S–Hf bonds, in place of some of the face's OH (HexSH + OH* → C₆H₁₃S* + H₂O)", "molecules_in_the_cell": 5, "molecules_per_nm2": 4.2, "height_Å": 7.3, "bonds_to_the_face": {"S–Hf": {"for_each_molecule": 1.8, "mean_Å": 2.65}}, "share_of_the_face_hidden_from_above": 0.92, "widest_opening_from_above_Å": 1.9, "widest_opening_with_one_missing_Å": 2.8, "face's_protons_left_in_the_cell": {"O–H": 3}, "energy_of_adding_the_first_eV": {"r²SCAN+rVV10": -0.38, "rev-vdW-DF2": -0.27, "optB88-vdW": -0.47, "HSE06-D3(BJ)": -0.76, "ωB97M-V": -0.45, "spread": "0.49 eV (129%)"}, "loss_by_heat": {"equation": "C₆H₁₃S* + H* → HexSH", "doubts": ["Some of these results are doubtful; see the notes after them."], "note": "In r²SCAN+rVV10 its top is crossed far faster than this, and the rate is set by the escape of what leaves.", "reaction_energy_with_the_by_product_adsorbed_eV": {"r²SCAN+rVV10": 0.2, "rev-vdW-DF2": 0.14, "optB88-vdW": 0.12, "HSE06-D3(BJ)": 0.28, "ωB97M-V": 0.21, "spread": "0.16 eV (80%)"}, "reaction_energy_with_the_by_product_in_the_gas_eV": {"r²SCAN+rVV10": 1.34, "rev-vdW-DF2": 1.17, "optB88-vdW": 1.45, "HSE06-D3(BJ)": 1.42, "ωB97M-V": 1.46, "spread": "0.29 eV (22%)"}, "vibrations": "calculated", "log10_rate_per_molecule_per_second": {"r²SCAN+rVV10": [4.8, 7.5, 9.3], "rev-vdW-DF2": [6.8, 9.1, 10.5], "optB88-vdW": [3.5, 6.5, 8.4], "HSE06-D3(BJ)": [3.9, 6.8, 8.7], "ωB97M-V": [3.4, 6.4, 8.3], "spread": [3.4, 2.7, 2.2]}, "notes_on_the_results": {"doubts": ["The layer is crowded, in that its weakest molecule gains 0.8 eV less than a lone one in r²SCAN+rVV10. Any one molecule's loss can relieve that, so a fast loss may only thin the layer."]}}, "loss_by_H₂O": {"equation": "C₆H₁₃S* + H₂O → HexSH + OH*", "doubts": ["Some of these results are doubtful; see the notes after them."], "reaction_energy_with_the_by_product_in_the_gas_eV": {"r²SCAN+rVV10": 0.46, "rev-vdW-DF2": 0.42, "optB88-vdW": 0.67, "HSE06-D3(BJ)": 0.66, "ωB97M-V": 0.59, "spread": "0.25 eV (54%)"}, "vibrations": "calculated", "notes_on_the_results": {"doubts": ["The layer is crowded, in that its weakest molecule gains 0.8 eV less than a lone one in r²SCAN+rVV10. Any one molecule's loss can relieve that, so a fast loss may only thin the layer."]}}, "notes_on_the_results": {"doubts": ["At 200 °C, with the inhibitor at 100 Pa and what it gives off at 0.1 Pa, this layer's free energy is up to 0.6 eV a cell above that of a layer of 2 molecules, by r²SCAN+rVV10 and a lone molecule's thermal terms. So it would fill only with more of the inhibitor, or less of that gas."]}}}, "precursor_on_a_full_layer": {"Ru(0001)": {"note": "These take the layer as given, though r²SCAN+rVV10 doesn't show it to stay at 150 or 250 or 350 °C.", "cell": "1.57 nm², with 280 atoms in the slab and its layer, 2×2 k-points and a cutoff of 510 eV", "whole_molecule": {"held_by": "no bond or hydrogen bond, going by distances", "shortest_distances_Å": {"its Hf to an inhibitor's H": 3.4}, "height_of_its_Hf_above_the_undisturbed_layer's_highest_heavy_atom_Å": 4.2, "bader_charge_of_the_bound_molecule_e": 0.02, "binding_energy_eV": {"r²SCAN+rVV10": -0.49, "rev-vdW-DF2": -0.41, "optB88-vdW": -0.67, "spread": "0.26 eV (53%)"}, "vibrations": "estimated", "desorption": {"log10_rate_constant_per_second": {"r²SCAN+rVV10": ["at once", "at once", "at once"], "rev-vdW-DF2": ["at once", "at once", "at once"], "optB88-vdW": [12.4, "at once", "at once"]}}}}, "HfO₂": {"note": "These take the layer as given, though r²SCAN+rVV10 doesn't show it to stay at 150 or 250 or 350 °C.", "cell": "1.19 nm², with 195 atoms in the slab and its layer, 1×1 k-points and a cutoff of 540 eV", "not_searched": ["The clean face's reaction Hf(NMe₂)₄ → Hf(NMe₂)₃* + NMe₂* wasn't searched here."], "whole_molecule": {"held_by": "no bond or hydrogen bond, going by distances", "shortest_distances_Å": {"its H to an inhibitor's H": 2.05}, "height_of_its_Hf_above_the_undisturbed_layer's_highest_heavy_atom_Å": 1.2, "bader_charge_of_the_bound_molecule_e": 0.01, "binding_energy_eV": {"r²SCAN+rVV10": -0.74, "rev-vdW-DF2": -0.63, "optB88-vdW": -1.02, "HSE06-D3(BJ)": -0.73, "ωB97M-V": -0.87, "spread": "0.39 eV (53%)"}, "vibrations": "estimated", "desorption": {"log10_prefactor_per_second_at_250_C": 19.1, "log10_rate_constant_per_second": {"r²SCAN+rVV10": [11.6, 13.0, "at once"], "rev-vdW-DF2": [12.9, "at once", "at once"], "optB88-vdW": [8.3, 10.4, 11.8], "HSE06-D3(BJ)": [11.7, "at once", "at once"], "ωB97M-V": [10.0, 11.8, 12.9], "spread": [4.6, null, null]}}}, "fastest_reaction_by_r²SCAN+rVV10_at_250_C": {"doubts": ["Some of these results are doubtful; see the notes after them."], "sort": "a reaction in which the face's O–H bond parts", "lengths_at_its_top_Å": {"O–H, parting": 1.11, "N–H, forming": 1.61}, "reaction_energy_eV": {"r²SCAN+rVV10": -0.45, "rev-vdW-DF2": 0.01, "optB88-vdW": -0.59, "HSE06-D3(BJ)": -0.28, "ωB97M-V": -0.79, "spread": "0.80 eV (178%)"}, "vibrations": "calculated and estimated", "log10_prefactor_per_second_at_250_C": 7.2, "notes_on_the_results": {"doubts": ["Other bonds changed too, or an inhibitor was pushed up, and the energies include that."]}}, "other_reactions": [{"doubts": ["Its way in between the inhibitors wasn't followed all the way from the gas, and may have a higher point.", "Some of these results are doubtful; see the notes after them."], "r²SCAN+rVV10": {"reaction_energy_with_the_by_product_in_the_gas_eV": 0.12}, "notes_on_the_results": {"doubts": ["The search moved inhibitors by up to 2.1 Å across the face, and the energies include that. No barrier to those moves was calculated, so the layer may block more than this shows.", "Other bonds changed too, or an inhibitor was pushed up, and the energies include that."]}}]}}, "precursor_on_a_layer_with_one_molecule_missing": {"Ru(0001)": {"note": "These take the layer as given, though r²SCAN+rVV10 doesn't show it to stay at 150 or 250 or 350 °C.", "cell": "1.57 nm², with 260 atoms in the slab and its layer, 2×2 k-points and a cutoff of 510 eV", "whole_molecule": {"held_by": "no bond or hydrogen bond, going by distances", "shortest_distances_Å": {"its H to an inhibitor's H": 2.17}, "height_of_its_Hf_above_the_undisturbed_layer's_highest_heavy_atom_Å": 2.3, "bader_charge_of_the_bound_molecule_e": 0.01, "binding_energy_eV": {"r²SCAN+rVV10": -0.71, "rev-vdW-DF2": -0.65, "optB88-vdW": -0.96, "spread": "0.31 eV (44%)"}, "vibrations": "estimated", "desorption": {"log10_rate_constant_per_second": {"r²SCAN+rVV10": [12.0, "at once", "at once"], "rev-vdW-DF2": [12.7, "at once", "at once"], "optB88-vdW": [8.9, 10.9, 12.2], "spread": [3.8, null, null]}}}}, "HfO₂": {"note": "These take the layer as given, though r²SCAN+rVV10 doesn't show it to stay at 150 or 250 or 350 °C.", "cell": "1.19 nm², with 177 atoms in the slab and its layer, 1×1 k-points and a cutoff of 540 eV", "not_searched": ["The clean face's reaction Hf(NMe₂)₄ → Hf(NMe₂)₃* + NMe₂* wasn't searched here."], "whole_molecule": {"held_by": "no bond or hydrogen bond, going by distances", "shortest_distances_Å": {"its N to an inhibitor's H": 2.56}, "height_of_its_Hf_above_the_undisturbed_layer's_highest_heavy_atom_Å": 1.2, "bader_charge_of_the_bound_molecule_e": 0.01, "binding_energy_eV": {"r²SCAN+rVV10": -0.78, "rev-vdW-DF2": -0.69, "optB88-vdW": -1.1, "HSE06-D3(BJ)": -0.8, "ωB97M-V": -0.91, "spread": "0.41 eV (53%)"}, "vibrations": "estimated", "desorption": {"log10_prefactor_per_second_at_250_C": 19.1, "log10_rate_constant_per_second": {"r²SCAN+rVV10": [11.1, 12.7, "at once"], "rev-vdW-DF2": [12.2, "at once", "at once"], "optB88-vdW": [7.3, 9.6, 11.1], "HSE06-D3(BJ)": [10.8, 12.4, "at once"], "ωB97M-V": [9.6, 11.4, 12.6], "spread": [4.9, null, null]}}}, "notes_on_the_results": {"doubts": ["The search met a form of the layer that lies 0.26 eV below the one that it was given, and its energies count from that."]}}}, "comparison": {"about": "These are calculated steps on ideal slabs, and no forecast of whether or where a film grows, even where the methods agree. A rule that we built on such steps called 22 of 50 published cases of selective deposition rightly (44%), where always saying “no selectivity” gets 25. What follows comes from the same states as the rates above. The precursor's uptake is how often an empty site gains it for at least a second. Where the bound molecule stays that long, every collision is assumed to count, less any that a calculated saddle before that state turns back. Otherwise it's the collisions times the chance of its likeliest reaction that leaves its central atom there. It has a range where a product can fall back or carry that atom off, or where the whole molecule, if it ignored its neighbours, would fill most sites but leaves within a second, as the further step that uses that state up takes a second or no time. Where r²SCAN+rVV10 has a by-product leave within that second, its calculated exit is the further step, and gives no range. By our own criterion the inhibitor stays where a lone molecule takes the layer's form within 100 s at 100 Pa, and then can't return to the gas within a second. A form that loses an H to a metal, or an acidic one to a bare metallic nitride's N or a metal's adsorbed O (whose hop to the metal is assumed), stays instead unless it's over 0.2 eV uphill in free energy, with that H adsorbed or gone as H₂ at 0.1 Pa, and always where we lack the H's energy. The layer is then taken to be complete, unless heat removes one of its molecules, or takes one over the top of a scission on a metal (other than a β hydrogen's), within a second, which may only thin it, and the precursor then has no rate. Nor has it where a form that wouldn't last crosses such a top, or loses one of two fragments other than H, sooner than it returns to the gas. Otherwise, where no form stays the surface is taken to be clean, though a few molecules may still break there, and where only another form does, whose layer wasn't calculated, the precursor has no rate. A layer is full by our own cut-off on what a further molecule gains, and a missing molecule's site is as it was before the inhibitor came. Further bonds, cross-links and reactions of a molecule's leftover ligands are left out, and only a few sorts of loss were searched. A form that has given off a by-product is assumed not to return, though on a hydroxylated oxide it might, by taking a neighbouring OH's proton.", "the_inhibitor's_fate": {"Ru(0001)": {"r²SCAN+rVV10": ["thins or decomposes", "thins or decomposes", "thins or decomposes"], "rev-vdW-DF2": ["thins or decomposes", "thins or decomposes", "thins or decomposes"], "optB88-vdW": ["thins or decomposes", "thins or decomposes", "thins or decomposes"]}, "HfO₂": {"r²SCAN+rVV10": ["thins or decomposes", "thins or decomposes", "thins or decomposes"], "rev-vdW-DF2": ["thins or decomposes", "thins or decomposes", "thins or decomposes"], "optB88-vdW": ["thins or decomposes", "thins or decomposes", "thins or decomposes"], "HSE06-D3(BJ)": ["thins or decomposes", "thins or decomposes", "thins or decomposes"], "ωB97M-V": ["thins or decomposes", "thins or decomposes", "thins or decomposes"]}}, "log10_of_the_precursor's_uptake_on_Ru(0001)_over_that_on_HfO₂": {"without the inhibitor": {"r²SCAN+rVV10": [0.0, 0.0, 0.0], "rev-vdW-DF2": [0.0, 0.0, 0.2], "optB88-vdW": [0.0, 0.0, 0.0], "spread": [0.0, 0.0, 0.2]}}, "at_250_C": {"the inhibitor": "By r²SCAN+rVV10, on Ru(0001) the inhibitor thins or decomposes, and on HfO₂ it thins or decomposes. On Ru(0001) heat breaks up a better-held molecule of the layer in very roughly 10^-6 s (C₆H₁₃S* → C₆H₁₃* + S*, +0.1 eV), though its fragments may rejoin. What that leaves can differ from the calculated gap. On HfO₂ the inhibitor's own barrier is rough, as its top is no saddle. On HfO₂ heat removes a better-held molecule of the layer in about 10^-8 s (C₆H₁₃S* + H* → HexSH, +1.3 eV), which may only thin it, as it's crowded. What that leaves can differ from the calculated gap. On HfO₂ H₂O removes a better-held molecule of the layer in about 10^0 s (C₆H₁₃S* + H₂O → HexSH + OH*, +0.5 eV). What that leaves can differ from the calculated gap.", "without the inhibitor": "By r²SCAN+rVV10, on Ru(0001) the precursor binds by 4.0 eV and stays, and is assumed to be taken up at every collision, which is an upper limit, as any barrier on its way in is left out. On HfO₂ the precursor is taken up by reacting (O–H* + Hf(NMe₂)₄ → O–Hf(NMe₂)₃* + HNMe₂), at about 10^4 s⁻¹. Its calculated uptake is within tenfold on the two by all 3 methods. It's over 1 s⁻¹ on both by all 3 methods."}}, "run_times": {"about": "Measured hours of all the calculations that this pair draws on, most of which other records share. A card is a GPU.", "programs": ["dft", "dft", "PET-MAD-S 1.6.0", "dft-python", "simple-dftd3 1.7"], "r²SCAN+rVV10": {"core_hours": 2729.91}, "rev-vdW-DF2": {"core_hours": 329.32}, "optB88-vdW": {"core_hours": 351.45}, "HSE06-D3(BJ)": {"core_hours": 98.59, "card_hours": 0.25}, "ωB97M-V": {"core_hours": 356.0, "card_hours": 0.55}, "searches, and other runs": {"core_hours": 1239.27, "card_hours": 0.39}}}